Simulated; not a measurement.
{"series": "on Si(100)-(2×1), with one NH₂ and one H on each dimer, and every NH₂ on the same side of the row: HfL₄ binds at N–H and loses L as HL", "what_changes": "the ligand L", "about": "These values are gathered from the members' own records, and the series may have further members that aren't given here. A pair of members is compared in the methods that have both. The methods disagree on it if two put it in opposite orders, each by more than any stated margin, and it's otherwise too close to tell if one is within that margin. Signs are counted likewise. A percentage is null where the mean size is within the margin. Agreement between methods doesn't show that they're right.", "quantities": [{"quantity": "the largest rise on the whole way from the reactants to the products, any desorption included, in eV", "methods_and_checks": ["Plane-wave PAW DFT on slabs in the DFT code, with no zero-point terms. A learned potential proposed the structures, r²SCAN+rVV10 converged them, and any other method is a single point on those. This sort of step missed our check against measurements. Against 4 measured apparent activation energies, of silanes with silica's OH and of water with Al–CH₃, with zero-point terms added, r²SCAN+rVV10 was off by 0.27 eV on average (31% of their mean size), and too low in 2. On the same structures the error was 0.26 eV (30%) in HSE06-D3(BJ), 0.28 eV (33%) in rev-vdW-DF2, 0.48 eV (56%) in RPBE. Of 5 differences over 0.3 eV between those cases, r²SCAN+rVV10 had the right sign in 3, and was off by 0.45 eV (55%) on average. One reference was measured in supercritical CO₂, and one is our slope through two measured rates. No barrier of a metal precursor, or on a nitride, was checked. As a rough test of energies, one molecule's ligand exchanges in r²SCAN+rVV10 released this share of a whole cycle's measured heat, which includes the film's condensation: 72% for Al₂O₃. RPBE has no dispersion term, so can put a state that dispersion binds, as it does a large adsorbed molecule, far too high. The methods' agreement is therefore also counted without it."], "members": [{"member": "Cl", "note": "Its own record lists a doubt. Its largest rise ends at a product far above its lowest.", "r²SCAN+rVV10": 2.28, "HSE06-D3(BJ)": 2.27, "rev-vdW-DF2": 2.06, "RPBE": 1.26, "ωB97M-V": 2.41}, {"member": "NEtMe", "note": "Its own record lists a doubt.", "r²SCAN+rVV10": 0.44, "RPBE": 1.57, "ωB97M-V": 0.54}], "agreement": {"margin": 0.03, "all methods but RPBE": {"on_each_member's_sign": {"agree": 2, "disagree": 0}, "on_each_pair's_order": {"agree": 1, "disagree": 0}}, "all methods": {"on_each_member's_sign": {"agree": 2, "disagree": 0}, "on_each_pair's_order": {"agree": 0, "disagree": 1}}, "ωB97M-V against r²SCAN+rVV10": {"on_each_member's_sign": {"agree": 2, "disagree": 0}, "on_each_pair's_order": {"agree": 1, "disagree": 0}, "mean_difference": 0.115, "mean_absolute_difference_as_percent_of_the_mean_size": 8.5, "mean_absolute_difference_in_changes_between_members_as_percent_of_their_mean_size": 1.6}, "RPBE against r²SCAN+rVV10": {"on_each_member's_sign": {"agree": 2, "disagree": 0}, "on_each_pair's_order": {"agree": 0, "disagree": 1}, "mean_difference": 0.055, "mean_absolute_difference_as_percent_of_the_mean_size": 79.0, "mean_absolute_difference_in_changes_between_members_as_percent_of_their_mean_size": 116.8}}}, {"quantity": "the adsorption energy, in eV", "methods_and_checks": ["Plane-wave PAW DFT on slabs in the DFT code, with no zero-point terms. A learned potential proposed the structures, r²SCAN+rVV10 converged them, and any other method is a single point on those. This sort of step missed our check against measurements. Against 4 measured apparent activation energies, of silanes with silica's OH and of water with Al–CH₃, with zero-point terms added, r²SCAN+rVV10 was off by 0.27 eV on average (31% of their mean size), and too low in 2. On the same structures the error was 0.26 eV (30%) in HSE06-D3(BJ), 0.28 eV (33%) in rev-vdW-DF2, 0.48 eV (56%) in RPBE. Of 5 differences over 0.3 eV between those cases, r²SCAN+rVV10 had the right sign in 3, and was off by 0.45 eV (55%) on average. One reference was measured in supercritical CO₂, and one is our slope through two measured rates. No barrier of a metal precursor, or on a nitride, was checked. As a rough test of energies, one molecule's ligand exchanges in r²SCAN+rVV10 released this share of a whole cycle's measured heat, which includes the film's condensation: 72% for Al₂O₃. RPBE has no dispersion term, so can put a state that dispersion binds, as it does a large adsorbed molecule, far too high. The methods' agreement is therefore also counted without it."], "members": [{"member": "Cl", "note": "Its own record lists a doubt. Its largest rise ends at a product far above its lowest.", "r²SCAN+rVV10": -1.81, "HSE06-D3(BJ)": -1.98, "rev-vdW-DF2": -1.58, "RPBE": -0.27, "ωB97M-V": -2.04}, {"member": "NEtMe", "note": "Its own record lists a doubt.", "r²SCAN+rVV10": -0.94, "HSE06-D3(BJ)": -1.05, "rev-vdW-DF2": -0.86, "RPBE": 0.82, "ωB97M-V": -1.07}], "agreement": {"margin": 0.03, "all methods but RPBE": {"on_each_member's_sign": {"agree": 2, "disagree": 0}, "on_each_pair's_order": {"agree": 1, "disagree": 0}}, "all methods": {"on_each_member's_sign": {"agree": 1, "disagree": 1}, "on_each_pair's_order": {"agree": 1, "disagree": 0}}, "HSE06-D3(BJ) against r²SCAN+rVV10": {"on_each_member's_sign": {"agree": 2, "disagree": 0}, "on_each_pair's_order": {"agree": 1, "disagree": 0}, "mean_difference": -0.14, "mean_absolute_difference_as_percent_of_the_mean_size": 10.2, "mean_absolute_difference_in_changes_between_members_as_percent_of_their_mean_size": 6.9}, "rev-vdW-DF2 against r²SCAN+rVV10": {"on_each_member's_sign": {"agree": 2, "disagree": 0}, "on_each_pair's_order": {"agree": 1, "disagree": 0}, "mean_difference": 0.155, "mean_absolute_difference_as_percent_of_the_mean_size": 11.3, "mean_absolute_difference_in_changes_between_members_as_percent_of_their_mean_size": 17.2}, "ωB97M-V against r²SCAN+rVV10": {"on_each_member's_sign": {"agree": 2, "disagree": 0}, "on_each_pair's_order": {"agree": 1, "disagree": 0}, "mean_difference": -0.18, "mean_absolute_difference_as_percent_of_the_mean_size": 13.1, "mean_absolute_difference_in_changes_between_members_as_percent_of_their_mean_size": 11.5}, "RPBE against r²SCAN+rVV10": {"on_each_member's_sign": {"agree": 1, "disagree": 1}, "on_each_pair's_order": {"agree": 1, "disagree": 0}, "mean_difference": 1.65, "mean_absolute_difference_as_percent_of_the_mean_size": 120.0, "mean_absolute_difference_in_changes_between_members_as_percent_of_their_mean_size": 25.3}}}, {"quantity": "the reaction energy, in eV", "methods_and_checks": ["Plane-wave PAW DFT on slabs in the DFT code, with no zero-point terms. A learned potential proposed the structures, r²SCAN+rVV10 converged them, and any other method is a single point on those. This sort of step missed our check against measurements. Against 4 measured apparent activation energies, of silanes with silica's OH and of water with Al–CH₃, with zero-point terms added, r²SCAN+rVV10 was off by 0.27 eV on average (31% of their mean size), and too low in 2. On the same structures the error was 0.26 eV (30%) in HSE06-D3(BJ), 0.28 eV (33%) in rev-vdW-DF2, 0.48 eV (56%) in RPBE. Of 5 differences over 0.3 eV between those cases, r²SCAN+rVV10 had the right sign in 3, and was off by 0.45 eV (55%) on average. One reference was measured in supercritical CO₂, and one is our slope through two measured rates. No barrier of a metal precursor, or on a nitride, was checked. As a rough test of energies, one molecule's ligand exchanges in r²SCAN+rVV10 released this share of a whole cycle's measured heat, which includes the film's condensation: 72% for Al₂O₃. RPBE has no dispersion term, so can put a state that dispersion binds, as it does a large adsorbed molecule, far too high. The methods' agreement is therefore also counted without it."], "members": [{"member": "Cl", "note": "Its own record lists a doubt. Its largest rise ends at a product far above its lowest.", "r²SCAN+rVV10": -0.05, "HSE06-D3(BJ)": -0.28, "rev-vdW-DF2": 0.01, "RPBE": 0.97, "ωB97M-V": -0.24}, {"member": "NEtMe", "note": "Its own record lists a doubt. In RPBE another of its products lies lower.", "r²SCAN+rVV10": -0.87, "HSE06-D3(BJ)": -1.01, "rev-vdW-DF2": -0.8, "RPBE": 0.17, "ωB97M-V": -1.0}], "agreement": {"margin": 0.03, "all methods but RPBE": {"on_each_member's_sign": {"agree": 1, "disagree": 0, "too_close_to_tell": 1}, "on_each_pair's_order": {"agree": 1, "disagree": 0}}, "all methods": {"on_each_member's_sign": {"agree": 0, "disagree": 2}, "on_each_pair's_order": {"agree": 1, "disagree": 0}}, "HSE06-D3(BJ) against r²SCAN+rVV10": {"on_each_member's_sign": {"agree": 2, "disagree": 0}, "on_each_pair's_order": {"agree": 1, "disagree": 0}, "mean_difference": -0.185, "mean_absolute_difference_as_percent_of_the_mean_size": 40.2, "mean_absolute_difference_in_changes_between_members_as_percent_of_their_mean_size": 11.0}, "rev-vdW-DF2 against r²SCAN+rVV10": {"on_each_member's_sign": {"agree": 1, "disagree": 0, "too_close_to_tell": 1}, "on_each_pair's_order": {"agree": 1, "disagree": 0}, "mean_difference": 0.065, "mean_absolute_difference_as_percent_of_the_mean_size": 14.1, "mean_absolute_difference_in_changes_between_members_as_percent_of_their_mean_size": 1.2}, "ωB97M-V against r²SCAN+rVV10": {"on_each_member's_sign": {"agree": 2, "disagree": 0}, "on_each_pair's_order": {"agree": 1, "disagree": 0}, "mean_difference": -0.16, "mean_absolute_difference_as_percent_of_the_mean_size": 34.8, "mean_absolute_difference_in_changes_between_members_as_percent_of_their_mean_size": 7.3}, "RPBE against r²SCAN+rVV10": {"on_each_member's_sign": {"agree": 0, "disagree": 2}, "on_each_pair's_order": {"agree": 1, "disagree": 0}, "mean_difference": 1.03, "mean_absolute_difference_as_percent_of_the_mean_size": 223.9, "mean_absolute_difference_in_changes_between_members_as_percent_of_their_mean_size": 2.4}}}]}